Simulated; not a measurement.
{"formula": "SiO2", "space_group": "Cmc2_1", "property": "effective masses", "method": {"name": "r²SCAN without spin–orbit coupling or phonons, as the bare bands' conductivity masses, averaged over each edge's carriers at 300 K", "program": "The DFT code and BoltzTraP2 26.3.1", "known_error": "We have no test on bands as narrow as its holes', whose masses depend strongly on the functional, and whose real carriers often hop as small polarons, while in our tests the electrons' masses of 12 semiconductors were 8% off HSE06's."}, "notes": ["A carrier's mass is the harmonic mean over directions.", "The distance to the next band is the least at one k-point, among the states within 0.1 eV of the edge.", "Coordinates of k are in the reciprocal axes of the conventional cell.", "The remaining notes are on the crystal's structure and ground state.", "The gap in r²SCAN is typically 20 to 30% too narrow, by our tests."], "caution": "The crystal's structure or ground state is in some doubt; see the notes after the results.", "structure": {"cell": {"a": 14.031, "b": 17.374, "c": 5.054}, "sites": [["Si", "4a", 0, 0.1218, 0], ["Si", "4a", 0, 0.2262, 0.5], ["Si", "8b", 0.2043, 0.0487, 0.0664], ["Si", "8b", 0.2061, 0.2887, 0.5673], ["O", "4a", 0, 0.1535, 0.6996], ["O", "4a", 0, 0.1945, 0.1996], ["O", "8b", 0.0925, 0.279, 0.5477], ["O", "8b", 0.0924, 0.0692, 0.0478], ["O", "8b", 0.2288, 0.0193, 0.3607], ["O", "8b", 0.2322, 0.3767, 0.4992], ["O", "8b", 0.2414, 0.2688, 0.8633]], "relaxed_in": "r²SCAN", "starting_structure": "a calculated one from the Materials Project"}, "values": {"electron_mass_mₑ": 0.61, "electron_masses_by_direction_mₑ": {"along c": 0.57, "along b": 0.63, "along a": 0.64}, "electron_density_of_states_mass_mₑ": 0.6, "effective_density_of_conduction_states_at_300_K_per_cm3": 1.2e+19, "conduction_bottom_at": "Γ", "distance_to_the_next_conduction_band_eV": 1.07, "hole_mass_mₑ": 8.0, "hole_masses_by_direction_mₑ": {"along c": 5.4, "along a": 7.7, "along b": 17}, "hole_density_of_states_mass_mₑ": 7.3, "effective_density_of_valence_states_at_300_K_per_cm3": 4.9e+20, "valence_top_at": "near k = (0, 0.53, 0)", "distance_to_the_next_valence_band_eV": 0.0}, "measured": ["Measured on SiO2 (amorphous): electron mass 0.5 m_e (film, tunnelling effective mass, thermally grown thin oxide, Fowler-Nordheim tunnelling)."], "ground_state": {"method": "r²SCAN", "program": "dft", "energy_above_hull_meV_per_atom": 13, "magnetic_order": "none"}, "notes_on_the_results": {"notes": ["The valence band comes within 0.02 eV of its top at Γ too.", "The remaining notes are on the crystal's structure and ground state.", "The crystal lies 13 meV per atom above another structure of this formula, a measured one (COD 9005017) in space group P3_221."]}, "run_times": {"this_property": ["r²SCAN single point with band energies, 5 runs (36 atoms, 16 k-points): from 17 s (bands at 24 k-points) to 1.9 min (bands at 320 k-points) on 16 vCPUs (AMD EPYC), summing to 5.3 min.", "r²SCAN single point with band energies (36 atoms, 16 k-points, bands at 1 k-point): 27 s on 4 vCPUs (AMD EPYC).", "BoltzTraP2, band interpolation and Boltzmann transport (36 atoms, 11 bands, 236 irreducible k-points): 5 s on 4 vCPUs (Intel Xeon).", "Together these used 88 vCPU-minutes."]}}